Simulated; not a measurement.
{"formula": "Ca2RuCu3Ge4", "space_group": "P-4m2", "property": "Mössbauer parameters", "of": {"nucleus": "99Ru"}, "method": {"name": "r²SCAN", "program": "dft", "known_error": "In our tests its isomer shifts missed 11 measured ones by 0.06 mm/s on average, of a range of 1.9."}, "notes": ["The parameters are for atoms at rest. Velocities are for the γ ray of 89.4 keV. The coupling is eQVzz, for the excited level's tabulated quadrupole moment Q of +231 mb (Stone, IAEA, INDC(NDS)-0833, 2021).", "The isomer shift is against Ru metal, from the density at the nucleus by a straight line that is fitted to the measured shifts of 11 sites. Four of those are complex ions, which we calculated in salts of our own choice. We haven't compared this nucleus's calculated couplings with measured ones."], "structure": {"cell": {"a": 4.097, "c": 10.312}, "sites": [["Ca", "2g", 0, 0.5, 0.2544], ["Ru", "1a", 0, 0, 0], ["Cu", "1b", 0.5, 0.5, 0], ["Cu", "2g", 0, 0.5, 0.6348], ["Ge", "1c", 0.5, 0.5, 0.5], ["Ge", "1d", 0, 0, 0.5], ["Ge", "2g", 0, 0.5, 0.8687]], "relaxed_in": "r²SCAN", "starting_structure": "a calculated one from the Alexandria database"}, "values": {"sites": {"Ru": {"isomer_shift_mm_per_s": -0.39, "quadrupole_coupling_mm_per_s": -0.35, "Vzz_1e21_V_per_m2": -4.55, "asymmetry": 0, "Vzz_axis": "along c"}}}, "ground_state": {"method": "r²SCAN", "program": "dft", "energy_above_hull_meV_per_atom": 59, "magnetic_order": "none"}, "notes_on_the_results": {"notes": ["By Löwdin's projections, Ru's d orbitals hold 7.52 electrons, and dxy + dx²−y² − (dxz + dyz)/2 − dz² is −0.18, with z along the axis of Vzz. These counts move charge from anions to cations, so they compare only between sites with like neighbours, and to about 0.03 electron. A positive imbalance makes Vzz more positive, but uneven p orbitals, which aren't counted, often outweigh it."]}, "run_times": {"this_property": ["r²SCAN single point with electric field gradients (10 atoms, 2,250 k-points): 40 s on 16 vCPUs (AMD EPYC).", "r²SCAN single point with electric field gradients (10 atoms, 1,024 k-points): 72 s on 4 vCPUs (AMD EPYC).", "r²SCAN single point (10 atoms, 486 k-points): 66 s on 4 vCPUs (AMD EPYC).", "Together these used 20 vCPU-minutes."]}}